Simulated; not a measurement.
{"formula": "Tl3Hg2ZnF9", "space_group": "P-3m1", "property": "relaxed structure and formation energy", "method": {"name": "r²SCAN", "program": "our DFT code", "known_error": "On oxides and halides in our tests, it missed measured formation enthalpies by 0.07 eV per atom and volumes by 1% on average. Its competing phases and elements may have used any of our builds. Put on one zero, their energies agreed within 0.13 meV per atom in nine of ten, but about one magnetic run in fifty ended in another state."}, "notes": ["A learned potential took the relaxation's first steps, and DFT finished it. No distortion of lower symmetry was looked for, except any that an order of spins or orbitals brings, so the crystal may be unstable against one.", "The values with spin–orbit coupling rest on a further run, with no atom moved. All the others leave it out. In our tests on six compounds, our DFT code and VASP differed by 0.01 eV per atom on average in the coupling's effect on the formation energy.", "The hull is built from a list of measured and predicted phases of these elements, in the same method. Most of those were relaxed by a learned potential and then loosely by DFT, which in a few left the potential's cell as it was.", "Without spin–orbit coupling, which lowers free atoms of Tl, Pb, Bi and Po, the cohesive energy is too high.", "A label such as Tl1 counts that element's sites, in the structure's order.", "Our list of phases has no other structure of this formula, so none was compared.", "Without spin–orbit coupling, the gap in r²SCAN of a halide of Tl or Pb is typically about 10% too narrow."], "values": {"formation_energy_eV_per_atom": -1.93, "energy_above_hull_meV_per_atom": 23, "cohesive_energy_eV_per_atom": 3.03, "band_gap_eV": 2.8, "gap_is_direct": false, "least_direct_gap_eV": 2.89, "density_g_per_cm3": 8.27, "volume_Å3_per_atom": 16.74, "magnetic_order": "none", "formation_energy_with_spin_orbit_eV_per_atom": -1.882, "band_gap_with_spin_orbit_eV": 2.72, "least_direct_gap_with_spin_orbit_eV": 2.8, "dimensions_of_bonding": 3, "is_polar": false, "nearest_neighbours_Å": {"Zn–F": 2.01, "Hg–F": 2.27, "Tl–F": 3.0}, "neighbours": {"Tl1": "12 F (6 at 3.07 and 6 at 3.10 Å) [TlF₁₂ cuboctahedron]", "Tl2": "12 F (3 at 3.00, 6 at 3.11 and 3 at 3.18 Å) [TlF₁₂ cuboctahedron]", "Hg": "6 F (3 at 2.27 and 3 at 2.29 Å) [HgF₆ octahedron, angles 86 to 95°]", "Zn": "6 F at 2.01 Å [ZnF₆ octahedron]", "F1": "2 Hg at 2.29 Å (180° apart) and 4 Tl (2 at 3.00 and 2 at 3.10 Å)", "F2": "1 Zn at 2.01 Å, 1 Hg at 2.27 Å (Zn–F–Hg 176°) and 4 Tl (1 at 3.07, 2 at 3.11 and 1 at 3.18 Å)"}, "shortest_distances_of_other_pairs_Å": {"Tl–Hg": 3.7, "Tl–Zn": 3.77}, "lowest_mixture_of_other_formulas": [{"formula": "Tl3F5", "space_group": "Pnma", "share_of_atoms": 0.356, "formation_energy_eV_per_atom": -2.007, "structure_is_from": "Alexandria"}, {"formula": "TlZnF3", "space_group": "Pm-3m", "share_of_atoms": 0.333, "formation_energy_eV_per_atom": -2.348, "structure_is_from": "the Materials Project"}, {"formula": "HgF", "space_group": "I4/mmm", "share_of_atoms": 0.178, "formation_energy_eV_per_atom": -1.358, "structure_is_from": "the Materials Project"}, {"formula": "HgF2", "space_group": "Fm-3m", "share_of_atoms": 0.133, "formation_energy_eV_per_atom": -1.614, "structure_is_from": "the Materials Project"}], "energy_above_that_mixture_meV_per_atom": 23}, "structure": {"cell": {"a": 6.206, "c": 7.53}, "sites": [["Tl", "1a", 0, 0, 0], ["Tl", "2d", "1/3", "2/3", 0.3202], ["Hg", "2d", "1/3", "2/3", 0.8116], ["Zn", "1b", 0, 0, 0.5], ["F", "3e", 0.5, 0, 0], ["F", "6i", 0.1528, 0.8472, 0.655]], "relaxed_in": "r²SCAN", "before_relaxation": {"source": "a calculated one from the Alexandria database", "space_group": "P-3m1", "cell": {"a": 6.324, "c": 7.68}, "sites": [["Tl", "1a", 0, 0, 0], ["Tl", "2d", "1/3", "2/3", 0.3189], ["Hg", "2d", "1/3", "2/3", 0.8125], ["Zn", "1b", 0, 0, 0.5], ["F", "3e", 0.5, 0, 0], ["F", "6i", 0.1532, 0.8468, 0.6552]]}}, "notes_on_the_results": {"notes": ["Through its 12 F, Tl1 shares faces with 6 Tl, 6 Hg and 2 Zn, and corners with 12 Tl. Through its 12 F, Tl2 shares faces with 6 Tl, 5 Hg and 3 Zn, and corners with 12 Tl. Through its 6 F, Hg shares faces with 8 Tl, and corners with 3 Hg (Hg–F–Hg 180°) and 3 Zn. Through its 6 F, Zn shares faces with 8 Tl, and corners with 6 Hg.", "The formation energy is relative to hcp Tl, solid Hg, hcp Zn and F₂ molecules.", "No moments survive from a start with parallel spins.", "The band gap is indirect, from A to Γ. The least direct gap lies at A."]}, "run_times": {"relaxation_and_ground_state": ["The learned potential PET-MAD, first guess at the structure, which DFT may not use (15 atoms): 11 s on 4 vCPUs (Intel Xeon).", "Our DFT code, r²SCAN single point, 2 runs (15 atoms, 36 k-points): 8 s and 12 s (spin-polarised) on 4 vCPUs (Intel Xeon).", "Our DFT code, r²SCAN relaxation (15 atoms, 36 k-points, 6 steps): 19 s on 4 vCPUs (Intel Xeon).", "Our DFT code, r²SCAN relaxation (15 atoms, 144 k-points, 2 steps): 11 s on 16 vCPUs (Intel Xeon).", "Our DFT code, r²SCAN single point with band energies, 4 runs (15 atoms, 36 k-points): from 7 s (bands at 4 k-points) to 27 s (bands at 38 k-points) on 4 vCPUs (Intel Xeon), summing to 52 s.", "Our DFT code, r²SCAN+SOC single point with band energies (15 atoms, 36 k-points, bands at 9 k-points): 9 s on 16 vCPUs (Intel Xeon).", "Together these used 12 vCPU-minutes."]}}